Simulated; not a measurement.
{"formula": "BaSO4", "space_group": "Pnma", "property": "Seebeck coefficient against doping and temperature", "of": {"carriers": "electrons"}, "method": {"name": "Boltzmann equation at a constant relaxation time, on HSE06's bands with spin–orbit coupling, as our own script fitted them to its levels and r²SCAN's", "program": "The DFT code and BoltzTraP2 26.3.1", "known_error": "In our only tests with gaps over 1 eV in r²SCAN, on three oxides and TiCoSb, whose gaps reach 2.2 eV, it fell short of all 14 measured coefficients, typically by a third. Our checks add no k-points between the lines that a note describes, so a value can occasionally be off by several times what they show, above all where many bands cross near an edge, as in a supercell."}, "notes": ["Each mass is that of one parabolic band with as many electrons and the same conductivity or Seebeck coefficient.", "The values without an axis are for grains of all orientations side by side.", "While one sign of carrier conducts, the coefficient depends on how the relaxation time changes with energy, and not on its length. The second set of values has scattering in proportion to the density of states, which in doped crystals missed measurements by more, nearly always falling short, and sometimes had the wrong sign.", "Doping only moves the Fermi level in the static crystal's bands, which is crude at 10²¹ per cm³. Phonon drag and polarons are left out, and whether the crystal can be so doped or so heated isn't calculated.", "The remaining notes are on the crystal's structure and ground state.", "The gap in r²SCAN is typically 20 to 30% too narrow, by our tests."], "caution": "Some of these results are doubtful; see the notes after them.", "structure": {"cell": {"a": 8.905, "b": 5.454, "c": 7.177}, "sites": [["Ba", "4c", 0.1845, 0.25, 0.1577], ["S", "4c", 0.0635, 0.25, 0.6906], ["O", "4c", 0.1851, 0.25, 0.5502], ["O", "4c", 0.4135, 0.25, 0.8942], ["O", "8d", 0.0807, 0.0291, 0.8115]], "relaxed_in": "r²SCAN", "starting_structure": "a calculated one from the Materials Project"}, "values": {"net_doping_per_cm3": [1e+18, 1e+19, 1e+20, 1e+21], "seebeck_coefficient_microvolt_per_K": {"300 K": [-399, -209, -67, -40], "600 K": [-491, -296, -124, -65], "900 K": [-557, -361, -182, -90]}, "seebeck_coefficient_with_scattering_by_density_of_states_microvolt_per_K": {"300 K": [-354, -167, -40, 78], "600 K": [-439, -245, -75, 73], "900 K": [-492, -295, -110, 45]}, "seebeck_coefficient_by_axis_microvolt_per_K": {"a": {"300 K": [-398, -208, -64, -30], "600 K": [-488, -292, -118, -43], "900 K": [-548, -351, -170, -62]}, "b": {"300 K": [-401, -211, -70, -58], "600 K": [-500, -305, -140, -93], "900 K": [-581, -385, -212, -119]}, "c": {"300 K": [-398, -208, -66, null], "600 K": [-485, -290, -111, 8], "900 K": [-536, -339, -152, -30]}}, "conductivity_over_relaxation_time_1e18_per_ohm_m_s": {"300 K": [0.057, 0.56, 5.3, 23], "600 K": [0.054, 0.53, 4.9, 22], "900 K": [0.045, 0.45, 4.0, 20]}, "conductivity_over_relaxation_time_by_axis_1e18_per_ohm_m_s": {"a": {"300 K": [0.055, 0.55, 5.1, 18], "600 K": [0.051, 0.51, 4.6, 17], "900 K": [0.042, 0.42, 3.6, 15]}, "b": {"300 K": [0.061, 0.61, 5.8, 40], "600 K": [0.059, 0.59, 5.6, 38], "900 K": [0.054, 0.53, 5.0, 35]}, "c": {"300 K": [0.055, 0.54, 5.0, null], "600 K": [0.05, 0.5, 4.5, 9.7], "900 K": [0.04, 0.4, 3.4, 9.7]}}, "fermi_level_above_the_conduction_band_bottom_eV": {"300 K": [-0.05, 0.01, 0.15, 0.43], "600 K": [-0.17, -0.04, 0.13, 0.4], "900 K": [-0.31, -0.13, 0.08, 0.36]}, "conductivity_mass_in_electron_masses": {"300 K": [0.49, 0.5, 0.53, 1.2], "600 K": [0.53, 0.53, 0.58, 1.3], "900 K": [0.62, 0.63, 0.7, 1.4]}, "seebeck_mass_in_electron_masses": {"300 K": [0.48, 0.48, 0.49, 1.3], "600 K": [0.49, 0.49, 0.51, 1.1], "900 K": [0.55, 0.55, 0.59, 1.1]}, "highest_power_factor_over_relaxation_time_1e10_W_per_m_K2_s": {"300 K": 3.6, "600 K": 9.0, "900 K": 16}, "doping_at_that_power_factor_per_cm3": {"300 K": 1e+21, "600 K": 1e+21, "900 K": 1e+21}, "seebeck_coefficient_at_that_power_factor_microvolt_per_K": {"300 K": -40, "600 K": -65, "900 K": -90}, "with_a_coefficient_of_at_least_100_microvolt_per_K": {"highest_power_factor_over_relaxation_time_1e10_W_per_m_K2_s": {"300 K": 2.8, "600 K": 7.6, "900 K": 15}, "doping_at_that_power_factor_per_cm3": {"300 K": 3e+19, "600 K": 8e+19, "900 K": 6e+20}, "seebeck_coefficient_at_that_power_factor_microvolt_per_K": {"300 K": -130, "600 K": -139, "900 K": -100}}, "gap_of_these_bands_eV": 8.12}, "ground_state": {"method": "r²SCAN", "program": "dft", "energy_above_hull_meV_per_atom": 0, "magnetic_order": "none"}, "notes_on_the_results": {"notes": ["The bands are r²SCAN's, corrected by a fit to HSE06's own levels at 36 k-points. Near the edges the fit misses a point that is left out of it by about 4 meV, on average.", "The bands have a gap of 8.12 eV, against a gap of 7.02 eV in r²SCAN with spin–orbit coupling.", "Within 0.3 eV of their bottom, the conduction bands have minima at Γ (one valley).", "The sums count the calculated bands' states within 1.2 eV of the band edges, with BoltzTraP2's limit on the Fermi function's argument (fd._FD_XMAX) set to 60. For the second set, our script finds the mean squared velocity at each energy in bins of 0.005 meV, on up to eight randomly shifted k-meshes.", "BoltzTraP2 interpolated the bands from 254 k-points that symmetry leaves distinct, and misses further points near the edges by about 2 meV. The crystal's lattice planes lie up to 8.9 Å apart, so each k-point near a band edge was put on a line of 12 across the zone, at right angles to those planes. As a check, the sums were repeated with lines of half as many, and with a Fourier series that is smoother from one line to the next, each time with other random shifts. That changes the given tables of Seebeck coefficients and conductivities by 5% or less, with a coefficient's size taken as at least 86 μV/K and at most 500. Any that it changes by over 5%, or doesn't give, is null, as is an axis's coefficient wherever its conductivity is. So is any mass or power factor that rests on one, or itself changes by over 10%, or whose best doping isn't settled.", "The highest power factor is sought among the dopings of 10¹⁷ to 10²¹ per cm³ that give the coefficient the carriers' own sign, and leave the Fermi level within 0.5 eV of the gap. At 300, 600 and 900 K it is still rising at one of those limits. At 300, 600 and 900 K its coefficient is under 100 μV/K in size, so the carriers' own conduction of heat would leave a poor thermoelectric.", "The remaining notes are on the crystal's structure and ground state.", "The crystal's relaxation began in space group P2_12_12_1 with 24 atoms in the primitive cell, and ended within 0.03 Å of the higher symmetry of space group Pnma.", "Learned potentials relaxed some other structures of this formula and put them higher, and DFT didn't calculate them, so one may still be lower."]}, "run_times": {"this_property": ["r²SCAN+SOC single point with band energies, 5 runs (24 atoms, 36 k-points): from 20 s (bands at 6 k-points) to 90 s (bands at 60 k-points) on 16 vCPUs (AMD EPYC), summing to 3.7 min.", "Gaussian-process model of a hybrid's correction to the bands, 3 runs: 1 to 2 s each on 4 vCPUs (Intel Xeon), summing to 5 s.", "HSE06+SOC single point with band energies, 3 runs (24 atoms, 12 k-points, light settings): from 1.8 min (bands at 12 k-points) to 2.0 min (bands at 9 k-points) on 32 vCPUs (AMD EPYC), summing to 5.6 min.", "r²SCAN+SOC single point with band energies, 3 runs (24 atoms, 36 k-points): from 1.9 min to 3.0 min (both of those: bands at 60 k-points) on 16 vCPUs (Intel Xeon), summing to 7.7 min.", "BoltzTraP2, band interpolation and Boltzmann transport, 3 runs (24 atoms, 21 bands): from 23 s to 38 s (both of those: 254 irreducible k-points) on 4 vCPUs (AMD EPYC), summing to 90 s.", "BoltzTraP2, band interpolation and search for valleys (24 atoms, 21 bands, 79 irreducible k-points): 3 s on 4 vCPUs (AMD EPYC).", "Together these used 6.1 vCPU-hours."]}}